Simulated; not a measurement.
{"formula": "CrSbF4", "space_group": "Pmn2_1", "property": "piezoelectric response", "method": {"name": "r²SCAN+U (U = 1 eV on Cr), from the Berry phases and stresses of strained cells, the Born charges and the vibrations at Γ, at 0 K", "program": "dft", "known_error": "In our tests of r²SCAN on three crystals like wurtzite, d₃₃ was 2 to 20% from the measured one, and a soft crystal's coefficients, or those whose electrons' and atoms' parts largely cancel, can be much further off; none of those tests was on a magnet."}, "notes": ["The coefficients are the independent ones of one domain, in Voigt's notation, with x along a and y in the plane of a and b. e is for a held strain, and d for a free crystal. Both change sign in the inverted crystal.", "The values leave out spin–orbit coupling.", "The remaining notes are on the crystal's structure and ground state.", "In our tests on five chlorides and bromides, the gap in r²SCAN with a U was up to 1.5 eV too narrow. We have tested no fluoride, whose gap may be several eV too narrow.", "r²SCAN+U can choose the wrong magnetic order, or give one to a crystal that really has none."], "caution": "The crystal's structure or ground state is in some doubt; see the notes after the results.", "values": {"largest_longitudinal_e_C_per_m2": null, "largest_longitudinal_d_pC_per_N": null, "largest_shear_d_pC_per_N": null, "size_of_hydrostatic_d_pC_per_N": null, "largest_longitudinal_g_mV_m_per_N": null, "largest_thickness_coupling_k2_percent": null, "largest_shear_thickness_coupling_k2_percent": null, "largest_clamped_film_e31f_C_per_m2": null, "largest_harvesting_figure_GPa": null, "e_C_per_m2": null, "d_pC_per_N": null}, "structure": {"cell": {"a": 8.06, "b": 3.888, "c": 6.484}, "sites": [["Cr", "2a", 0, 0.0989, 0], ["Sb", "2a", 0, 0.8412, 0.4191], ["F", "2a", 0, 0.1263, 0.676], ["F", "2a", 0, 0.5987, 0.0011], ["F", "4b", 0.2397, 0.0957, 0.9862]], "relaxed_in": "r²SCAN+U (U = 1 eV on Cr)", "starting_structure": "a calculated one from the Alexandria database"}, "ground_state": {"method": "r²SCAN+U", "program": "dft", "energy_above_hull_meV_per_atom": 292, "magnetic_order": "antiferromagnetic"}, "notes_on_the_results": {"notes": ["No reliable coefficients were found. With the atoms free, the lowest eigenvalue of the elastic constants, which counts a shear's constant twice, is −30.8 GPa, and still −21.5 GPa with the vibrations and strains stiffened by their likely error, so in this method the structure is mechanically unstable. The lowest eigenvalue belongs to the strain ε₆, with x along a and y in the plane of a and b. What the strained cells gave in r²SCAN+U follows. Those numbers are for a cell that is held in this shape, and don't count as results. Elastic constants, with the atoms free and no field: C₁₁ = 250, C₁₂ = 6.7, C₁₃ = 3.7, C₂₂ = 144, C₂₃ = 29.5, C₃₃ = 54.5, C₄₄ = 16.1, C₅₅ = 1.1 and C₆₆ = −15.4 GPa. Piezoelectric stress coefficients, with x along a and y in the plane of a and b: e₁₅ = 0.21, e₂₄ = 0.06, e₃₁ = 0.26, e₃₂ = 0.25 and e₃₃ = 0.66 C/m².", "The remaining notes are on the crystal's structure and ground state.", "Started from a learned potential's guess instead, DFT relaxes the crystal into another form, with space group Pnnm and 16.69 Å³ per atom, which is 6 meV per atom lower, and which the energy above the hull doesn't count."]}, "run_times": {"this_property": ["r²SCAN+U finite-difference Γ-point phonons with their ground state (24 atoms, 48 k-points, spin-polarised): 15 min on 16 vCPUs (Intel Xeon).", "r²SCAN+U single point with Berry-phase polarisation, 30 runs (24 atoms, spin-polarised): from 31 s to 74 s (both of those: 80 k-points) on 16 vCPUs (Intel Xeon), summing to 25 min.", "HSE06 single point (24 atoms, 3×3×3 k-mesh, spin-polarised): 2.0 min on 16 vCPUs (Intel Xeon).", "HSE06 DFPT permittivity and Born charges with their ground state (24 atoms, 3×3×3 k-mesh, further k-points of its own for the field's response, spin-polarised): 11 min on 32 vCPUs (Intel Xeon).", "Together these used 17 vCPU-hours."]}}